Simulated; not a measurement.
{"formula": "Sr2Pd4InAs3", "space_group": "P-4m2", "property": "optical response and colour of a metal", "method": {"name": "r²SCAN", "program": "dft", "known_error": "In our tests on 21 metals, its reflectance near 633 nm missed the measured one by 4 percentage points in the median, but by 19 to 28 in copper, TiN and AuAl₂, and in an earlier test by 38 in VN."}, "notes": ["The spectrum is that of independent particles, without local fields or spin–orbit coupling. The free electrons' damping isn't calculated, but taken as 0.1 eV. The transitions between bands are smeared by 0.1 eV, and their lifetimes, which would smooth peaks and dips, are left out.", "A reflectance is a flat surface's at normal incidence, and the colour is that of its mirror reflection in daylight. They and ε are means over polarisations. The film is free-standing and has that mean ε, and the sunlight is AM1.5G. The sphere is far smaller than the wavelength, and a value for a range is a mean over photon energy. The dip is the lowest clear local minimum from 390 to 750 nm, and its place is only rough.", "The lowest plasmon is taken as the first energy at which ε₁ rises through zero with an ε₂ under 2, or under 5 if that zero is sharp. The strongest peak of energy loss can lie far higher. Over 8 eV ε₁ often grazes zero, so the plasmon can be many eV wide, and another zero could have counted. Its energy hasn't been tested against measurement."], "values": {"unscreened_plasma_energy_of_free_electrons_eV": 4.18, "least_unscreened_plasma_energy_over_polarisations_eV": 3.34, "polarisation_of_plasmon_and_onset": "across c", "lowest_plasmon_eV": 13.02, "interband_onset_eV": null, "reflectance_percent": {"450 nm": 23, "550 nm": 57, "633 nm": 60, "650 nm": 61}, "permittivity_at_633_nm": {"ε1": -6.7, "ε2": 10}, "dip_in_reflectance": {"wavelength_nm": 440, "reflectance_percent": 22}, "interband_ε2": {"0.5 eV": 66, "0.75 eV": 40, "1 eV": 26, "1.25 eV": 16, "1.5 eV": 18, "2 eV": 9.4, "3 eV": 5.1, "5 eV": 6.7}, "plasmonic_quality_−ε1/ε2_at_633_nm": 0.67, "colour_CIELAB": {"L*": 79, "a*": -6, "b*": 32, "C*": 33}, "sunlight_absorbed_by_an_opaque_piece_percent": 40, "daylight_through_a_10_nm_film_percent": 49, "width_of_hyperbolic_range_eV": 0.0, "absorption_of_a_small_sphere_in_water_um2_per_um3": {"400 to 700 nm": 32, "700 to 1350 nm": 6.7}, "mean_interband_ε2_from_800_to_2500_nm": 30}, "structure": {"cell": {"a": 4.386, "c": 10.703}, "sites": [["Sr", "2g", 0, 0.5, 0.2377], ["Pd", "1a", 0, 0, 0], ["Pd", "1b", 0.5, 0.5, 0], ["Pd", "2g", 0, 0.5, 0.6422], ["In", "1c", 0.5, 0.5, 0.5], ["As", "1d", 0, 0, 0.5], ["As", "2g", 0, 0.5, 0.8743]], "relaxed_in": "r²SCAN", "starting_structure": "a calculated one from the Alexandria database"}, "ground_state": {"method": "r²SCAN", "program": "dft", "energy_above_hull_meV_per_atom": 76, "magnetic_order": "none"}, "notes_on_the_results": {"notes": ["The free electrons' plasma energy is 4.18 eV (4.5 across c and 3.3 along c). The plasmon is given for light polarised across c, where the crystal conducts best. That polarisation's ε₁ first rises through zero at 2.67 eV, but with an ε₂ of 4.8 that is too damped to count as a plasmon. With such a loss a zero counts only if its width is under a fifth of its energy, and this one's width is 0.73 eV. The lowest zero that is sharp, or has little loss, is the plasmon at 13.02 eV. By axis, the lowest plasmons are: none under 8 eV (a zero at 2.67 eV is too damped) across c and 2.69 eV along c.", "Up to 8 eV, the mean ε₂ of the transitions between bands has a local peak of 7.8 at 3.6 eV. For light polarised across c, the ε₂ of the transitions between bands is already over 1 at 0.3 eV, the lowest energy that is looked at, so no onset is given. A clear window, in which it stays under 1 just above the plasmon, is looked for only where the plasmon lies under 5 eV.", "At 633 nm, depending on the polarisation, it reflects 57% across c and 65% along c, a contrast of 8 points.", "Between 0.5 and 5 eV, a small sphere of it in water absorbs with its most prominent peak at 2.51 eV, where its cross-section for each volume is 59 μm² per μm³ and ε is −2.7 + 2.7i for the polarisation that absorbs most. The sphere's plasmon needs ε₁ near −3.5 and a small ε₂.", "From 5.42 eV to 5.95 eV, ε₁ is negative for one polarisation and positive for another, and that is the widest of several such stretches. But to count as hyperbolic it has to be larger in size than ε₂ in both, and no such range is 0.05 eV wide. Within that stretch it comes nearest at 5.63 eV, where ε is 0.51 + 5.9i across c and −0.57 + 6.4i along c."]}, "run_times": {"this_property": ["r²SCAN single point with independent-particle optics (10 atoms, 294 k-points, 147-point k-mesh for the optics, 168 bands, k·p interpolation between the k-points): 97 s on 4 vCPUs (AMD EPYC)."]}}